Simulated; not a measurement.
{"series": "Core levels after a step on β-Si₃N₄(0001) with 6.0 NH₂ and 6.0 NH per nm²: first HfL₄ binds at N–H and loses L as HL; then NH₃ replaces the grafted group's L with NH₂, releasing HL (twice); and in this step NH₃ replaces the grafted group's L with NH₂, releasing HL", "what_changes": "the ligand L", "about": "These values are gathered from the members' own records, and the series may have further members that aren't given here. A pair of members is compared in the methods that have both. The methods disagree on it if two put it in opposite orders, each by more than any stated margin, and it's otherwise too close to tell if one is within that margin. Signs are counted likewise. A percentage is null where the mean size is within the margin. Agreement between methods doesn't show that they're right.", "quantities": [{"quantity": "Hf 4f7/2 binding energy from the clean face's vacuum level, in eV", "methods_and_checks": ["Plane-wave PAW DFT in VASP 6.6.1, as the difference of total energies with and without a core hole, corrected on a surface for the hole's periodic images. Each functional takes the same structure, which r²SCAN+rVV10 in our DFT code relaxed, mostly from a learned potential's proposal. Each element's binding energies are tied to one measured line, so the functionals' agreement on their size shows little, and it's their changes between members that test them. The runs have a frozen core, and on our test molecules r²SCAN's 2p shifts of Al, Si, P and S were on average 6 to 7% larger than all-electron PySCF's, by up to 0.6 eV, and some metals' were off by as large a share or more. A small shift whose initial- and final-state parts nearly cancel can be off by a larger one. A member with unlike atoms of an element gives the sort that its note names. Unless the quantity names an element, that atom can be of another element from one member to the next, as the one that binds comes first. Outside metals each face has its own zero, its vacuum level, so a change of binding energy between faces includes that of their potentials, and spectra wouldn't show it as it stands. Members can differ in their site and coverage, and their own records have the known errors."], "members": [{"member": "Cl", "note": "4f7/2 of Hf in H6HfN3, bonded to 3 N, and to 3 N of the surface; its sort is unchecked against measurements", "r²SCAN": 19.2, "HSE06": 19.13, "PBEsol": 18.86}, {"member": "NEtMe", "note": "4f7/2 of Hf in H6HfN3, bonded to 3 N, and to 2 N of the surface; its sort is unchecked against measurements", "r²SCAN": 19.49, "HSE06": 19.42, "PBEsol": 19.16}], "agreement": {"margin": 0.1, "all methods": {"on_each_member's_sign": {"agree": 2, "disagree": 0}, "on_each_pair's_order": {"agree": 1, "disagree": 0}}, "HSE06 against r²SCAN": {"on_each_member's_sign": {"agree": 2, "disagree": 0}, "on_each_pair's_order": {"agree": 1, "disagree": 0}, "mean_difference": -0.07, "mean_absolute_difference_as_percent_of_the_mean_size": 0.4, "mean_absolute_difference_in_changes_between_members_as_percent_of_their_mean_size": 0.0}, "PBEsol against r²SCAN": {"on_each_member's_sign": {"agree": 2, "disagree": 0}, "on_each_pair's_order": {"agree": 1, "disagree": 0}, "mean_difference": -0.335, "mean_absolute_difference_as_percent_of_the_mean_size": 1.7, "mean_absolute_difference_in_changes_between_members_as_percent_of_their_mean_size": 3.4}}}, {"quantity": "N 1s binding energy from the clean face's vacuum level, in eV", "methods_and_checks": ["Plane-wave PAW DFT in VASP 6.6.1, as the difference of total energies with and without a core hole, corrected on a surface for the hole's periodic images. Each functional takes the same structure, which r²SCAN+rVV10 in our DFT code relaxed, mostly from a learned potential's proposal. Each element's binding energies are tied to one measured line, so the functionals' agreement on their size shows little, and it's their changes between members that test them. The runs have a frozen core, and on our test molecules r²SCAN's 2p shifts of Al, Si, P and S were on average 6 to 7% larger than all-electron PySCF's, by up to 0.6 eV, and some metals' were off by as large a share or more. A small shift whose initial- and final-state parts nearly cancel can be off by a larger one. A member with unlike atoms of an element gives the sort that its note names. Unless the quantity names an element, that atom can be of another element from one member to the next, as the one that binds comes first. Outside metals each face has its own zero, its vacuum level, so a change of binding energy between faces includes that of their potentials, and spectra wouldn't show it as it stands. Members can differ in their site and coverage, and their own records have the known errors."], "members": [{"member": "Cl", "note": "1s of N in H6HfN3, bonded to 2 H and Hf; its sort is unchecked against measurements", "r²SCAN": 401.16, "HSE06": 401.16, "PBEsol": 401.26}, {"member": "NEtMe", "note": "1s of N in H6HfN3, bonded to 2 H and Hf; its sort is unchecked against measurements", "r²SCAN": 401.29, "HSE06": 401.29, "PBEsol": 401.37}], "agreement": {"margin": 0.1, "all methods": {"on_each_member's_sign": {"agree": 2, "disagree": 0}, "on_each_pair's_order": {"agree": 1, "disagree": 0}}, "HSE06 against r²SCAN": {"on_each_member's_sign": {"agree": 2, "disagree": 0}, "on_each_pair's_order": {"agree": 1, "disagree": 0}, "mean_difference": 0.0, "mean_absolute_difference_as_percent_of_the_mean_size": 0.0, "mean_absolute_difference_in_changes_between_members_as_percent_of_their_mean_size": 0.0}, "PBEsol against r²SCAN": {"on_each_member's_sign": {"agree": 2, "disagree": 0}, "on_each_pair's_order": {"agree": 1, "disagree": 0}, "mean_difference": 0.09, "mean_absolute_difference_as_percent_of_the_mean_size": 0.0, "mean_absolute_difference_in_changes_between_members_as_percent_of_their_mean_size": 15.4}}}, {"quantity": "shift from the substrate's own line, of a surface atom that the species has changed, in eV", "methods_and_checks": ["Plane-wave PAW DFT in VASP 6.6.1, as the difference of total energies with and without a core hole, corrected on a surface for the hole's periodic images. Each functional takes the same structure, which r²SCAN+rVV10 in our DFT code relaxed, mostly from a learned potential's proposal. Each element's binding energies are tied to one measured line, so the functionals' agreement on their size shows little, and it's their changes between members that test them. The runs have a frozen core, and on our test molecules r²SCAN's 2p shifts of Al, Si, P and S were on average 6 to 7% larger than all-electron PySCF's, by up to 0.6 eV, and some metals' were off by as large a share or more. A small shift whose initial- and final-state parts nearly cancel can be off by a larger one. A member with unlike atoms of an element gives the sort that its note names. Unless the quantity names an element, that atom can be of another element from one member to the next, as the one that binds comes first. Outside metals each face has its own zero, its vacuum level, so a change of binding energy between faces includes that of their potentials, and spectra wouldn't show it as it stands. Members can differ in their site and coverage, and their own records have the known errors."], "members": [{"member": "Cl", "note": "1s of surface N bonded to 2 Si, and to Hf of the species; its sort is unchecked against measurements", "r²SCAN": -0.68, "HSE06": -0.67, "PBEsol": -0.63}, {"member": "NEtMe", "note": "1s of surface N bonded to H and Si, and to Hf of the species; its sort is unchecked against measurements", "r²SCAN": -0.13, "HSE06": -0.13, "PBEsol": -0.12}], "agreement": {"margin": 0.1, "all methods": {"on_each_member's_sign": {"agree": 2, "disagree": 0}, "on_each_pair's_order": {"agree": 1, "disagree": 0}}, "HSE06 against r²SCAN": {"on_each_member's_sign": {"agree": 2, "disagree": 0}, "on_each_pair's_order": {"agree": 1, "disagree": 0}, "mean_difference": 0.005, "mean_absolute_difference_as_percent_of_the_mean_size": 1.2, "mean_absolute_difference_in_changes_between_members_as_percent_of_their_mean_size": 1.8}, "PBEsol against r²SCAN": {"on_each_member's_sign": {"agree": 2, "disagree": 0}, "on_each_pair's_order": {"agree": 1, "disagree": 0}, "mean_difference": 0.03, "mean_absolute_difference_as_percent_of_the_mean_size": 7.4, "mean_absolute_difference_in_changes_between_members_as_percent_of_their_mean_size": 7.3}}}]}